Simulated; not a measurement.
{"material": "amorphous As₃₅In₁₇Se₄₈", "family": "selector and phase-change alloys", "design": {"base": "Se", "second": "As", "second_percent": 35, "third": "In", "third_percent": 17, "fourth": null, "fourth_percent": 0}, "nominal_atomic_percent": {"As": 35.0, "In": 17.0, "Se": 48.0}, "method": "One cell of this glass, which learned potentials quenched from the melt and DFT then relaxed. One cell's values scatter about the glass's. The melts were cooled under a load, which was chosen to bring six trial glasses near their measured densities. So fast a quench leaves more disorder than a real glass has, and the composition may really crystallise or unmix. VASP then calculated the cells in r²SCAN+rVV10 at one k-point, without spin. A cell counts as relaxed if no force is over 0.15 eV/Å. A learned potential proposes how the ions follow a strain or a field, and directions in which it slides are pinned. That can leave one cell's modulus a fifth too high. The moduli are Voigt's averages, an upper bound. Neighbours are counted within 0.4 Å of the sum of their covalent radii but not across four-membered rings, and their means are over the atoms. The mean bond length averages each kind of bond's median. The formation energy is from the elements' crystals and molecules, whose runs had their own cutoff and k-meshes, with no correction. The electrons' responses are plain r²SCAN's. The spectrum is of independent electrons on a finer mesh, with the empty bands raised by HSE06's shift. Tauc's line is fitted where α is 100,000 to 400,000 per cm. The index is at 1550 nm, from that spectrum alone. The index leaves out the defects' absorption, below the Tauc gap or under 0.25 eV in r²SCAN. A nearly gapless cell's index can be a fifth from the others'.", "check_against_measurements": {"summary": "Against measurements on chalcogenide films and glasses, this method's mean error, and its root-mean-square error in a change, were: density 3% low and 4% (32 cases, and 1 with no value); Young's modulus 14% low and 20% (32 cases); index 7% high and 11% (18 cases); dielectric constant κ 4% high and 24% (8 cases, and 2 with no value); Tauc gap 22% low and 29% (27 cases). Over amorphous materials of all sorts, they were 1% high and 2% for 50 bond lengths, and 1% high and 13% for 53 coordination numbers. Between like materials the Tauc gap did no better than predicting no change. There were too few cases to judge dielectric constant κ. No formation energy or thermal conductivity was compared.", "properties": {"density": {"bar": "met", "least_change_taken_as_resolved": "10%"}, "Young's modulus": {"bar": "missed, with an error in a change of 20%, against a bar of 13% and 44% for predicting no change", "least_change_taken_as_resolved": "22%"}, "refractive index": {"bar": "missed, with an error in a change of 11%, against a bar of 3.5% and 22% for predicting no change", "least_change_taken_as_resolved": "13%"}, "mean bond length": {"bar": "missed, with an error in a change of 2.7% among films, against a bar of 2% and 22% for predicting no change", "least_change_taken_as_resolved": "4%"}, "mean coordination number": {"bar": "missed, with an error in a change of 13% (15% among films), against a bar of 10% and 69% for predicting no change", "least_change_taken_as_resolved": "17%"}}, "failed": {"Tauc gap, between like materials": "an error in a change of 29%, against a bar of 9% and 24% for predicting no change"}}, "atoms_in_the_cell": {"As": 35, "In": 17, "Se": 48}, "density_g_per_cm3": 5.02, "youngs_modulus_gpa": 27.43, "mean_coordination": 3.22, "mean_bond_length_angstrom": 2.599, "formation_energy_ev_per_atom": -0.224, "static_dielectric_constant": 17.256, "refractive_index": 3.138, "tauc_gap_ev": 1.238, "bulk_modulus_gpa": 22.605, "shear_modulus_gpa": 10.568, "electronic_dielectric_constant": 9.293, "hse06_gap_between_levels_at_gamma_ev": 1.373, "failures": [], "structure_from_the_learned_potential": {"cubic_cell_side_angstrom": 14.045, "positions_angstrom": {"As": [[3.205, 5.915, 9.455], [11.877, 2.176, 11.118], [9.765, 10.567, 7.538], [3.084, 13.637, 2.228], [7.223, 8.477, 13.496], [13.771, 12.346, 11.538], [8.56, 0.907, 12.563], [0.236, 1.923, 11.572], [4.54, 8.034, 6.299], [8.533, 13.636, 10.513], [1.756, 9.135, 8.267], [0.638, 10.456, 2.761], [6.166, 4.534, 2.449], [7.293, 9.556, 4.491], [8.893, 11.248, 5.295], [10.126, 9.538, 0.598], [4.031, 8.207, 8.738], [11.737, 0.731, 1.167], [11.016, 0.566, 12.783], [3.485, 1.64, 6.219], [10.265, 12.878, 1.683], [5.508, 9.037, 11.789], [8.764, 8.336, 7.014], [0.233, 4.755, 5.449], [10.084, 2.509, 1.737], [4.94, 6.185, 1.045], [5.423, 10.39, 6.031], [8.423, 1.564, 9.026], [1.663, 9.335, 10.753], [11.748, 0.737, 9.015], [11.381, 12.276, 12.164], [11.764, 11.398, 0.395], [13.536, 9.902, 11.773], [7.545, 13.273, 5.669], [2.937, 3.04, 4.202]], "In": [[10.153, 7.614, 11.279], [3.381, 11.896, 12.412], [4.732, 10.019, 1.671], [11.434, 11.68, 4.534], [5.332, 3.126, 10.251], [2.597, 3.94, 12.7], [1.985, 0.756, 9.737], [1.809, 7.135, 2.986], [10.344, 1.692, 5.618], [0.04, 0.947, 6.279], [9.395, 5.227, 4.713], [12.78, 8.347, 5.332], [13.224, 6.795, 9.878], [6.613, 0.775, 1.804], [6.005, 12.843, 9.568], [9.604, 5.889, 0.415], [7.312, 5.227, 8.185]], "Se": [[13.384, 6.15, 3.719], [13.748, 13.53, 8.524], [0.806, 4.081, 10.722], [3.702, 9.224, 13.43], [4.861, 0.325, 3.654], [7.002, 10.943, 2.506], [7.848, 3.692, 10.484], [10.652, 6.884, 6.37], [4.466, 5.593, 11.493], [0.974, 8.792, 1.12], [7.839, 6.335, 12.568], [4.567, 13.327, 0.384], [8.235, 13.187, 0.252], [12.158, 10.55, 6.827], [2.842, 5.022, 1.146], [2.254, 13.731, 5.624], [8.224, 3.56, 6.28], [3.047, 11.362, 3.164], [11.218, 5.398, 10.497], [1.251, 9.236, 4.783], [11.468, 7.682, 13.929], [0.402, 7.193, 7.57], [6.012, 11.385, 11.941], [11.195, 3.466, 3.742], [6.151, 1.156, 8.254], [6.32, 6.499, 5.91], [11.063, 3.833, 0.042], [8.13, 6.198, 2.601], [6.608, 3.117, 0.6], [9.368, 13.78, 7.165], [8.16, 7.553, 9.21], [6.72, 10.763, 8.036], [1.224, 7.108, 11.461], [4.536, 7.639, 2.948], [3.262, 12.508, 9.746], [3.813, 1.702, 11.695], [1.893, 2.577, 7.787], [4.733, 4.463, 8.108], [1.038, 12.253, 13.542], [12.118, 2.593, 7.467], [8.422, 0.64, 3.89], [2.6, 5.286, 5.184], [0.755, 2.227, 13.826], [11.829, 9.569, 3.108], [8.941, 9.828, 12.43], [11.998, 9.245, 10.018], [0.52, 2.741, 4.054], [12.314, 0.036, 4.359]]}}, "structure_relaxed_by_dft": {"cubic_cell_side_angstrom": 14.038, "positions_angstrom": {"As": [[3.28, 5.829, 9.296], [11.696, 2.065, 11.161], [9.715, 10.545, 7.667], [3.367, 13.772, 2.108], [7.145, 8.457, 13.519], [13.627, 12.034, 11.364], [8.438, 0.609, 12.56], [14.03, 1.845, 11.994], [4.514, 7.998, 6.22], [8.528, 13.433, 10.468], [1.607, 8.962, 8.382], [0.569, 10.556, 2.832], [6.065, 4.629, 2.431], [7.354, 9.5, 4.531], [8.921, 11.25, 5.404], [10.146, 9.358, 0.613], [3.968, 8.17, 8.689], [11.493, 0.64, 1.131], [10.876, 0.34, 12.753], [3.738, 1.989, 5.747], [10.214, 12.659, 1.675], [5.5, 9.023, 11.73], [8.743, 8.295, 7.081], [13.425, 4.604, 5.072], [9.747, 2.249, 1.688], [4.96, 6.428, 1.083], [5.454, 10.374, 5.995], [8.456, 1.498, 9.108], [1.561, 8.868, 10.906], [11.967, 0.705, 9.017], [11.258, 12.027, 12.118], [11.773, 11.232, 0.379], [13.429, 9.612, 11.839], [7.637, 13.336, 5.83], [2.811, 3.402, 3.846]], "In": [[10.121, 7.316, 11.381], [3.356, 11.967, 12.315], [4.833, 10.355, 1.53], [11.488, 11.749, 4.808], [5.366, 3.142, 10.482], [2.388, 4.145, 12.55], [2.235, 1.151, 9.583], [1.92, 7.196, 3.177], [10.51, 1.719, 5.708], [0.312, 1.079, 6.215], [9.428, 5.265, 4.885], [12.918, 8.4, 5.449], [13.064, 6.478, 9.684], [7.203, 1.151, 1.615], [5.986, 12.773, 9.467], [9.52, 5.786, 0.59], [7.458, 5.175, 8.394]], "Se": [[13.282, 6.398, 3.512], [0.081, 13.733, 8.589], [0.733, 3.4, 10.3], [3.687, 9.335, 13.343], [5.306, 0.48, 3.319], [7.228, 10.879, 2.536], [7.894, 3.592, 10.697], [10.699, 6.972, 6.459], [4.368, 5.637, 11.468], [1.018, 8.852, 1.275], [7.806, 6.304, 12.647], [4.757, 13.031, 0.251], [8.146, 12.895, 0.295], [12.161, 10.539, 7.072], [2.809, 5.419, 0.997], [2.576, 13.986, 5.395], [8.222, 3.58, 6.416], [3.168, 11.576, 3.14], [11.043, 5.095, 10.326], [1.333, 9.434, 4.866], [11.478, 7.436, 13.93], [0.434, 7.005, 7.514], [6.144, 11.317, 11.77], [11.344, 3.68, 3.957], [6.17, 1.181, 8.347], [6.34, 6.504, 6.047], [10.381, 3.539, 13.829], [8.108, 6.226, 2.757], [6.31, 3.422, 0.437], [9.487, 13.769, 7.317], [8.165, 7.566, 9.328], [6.673, 10.608, 8.058], [0.853, 6.699, 11.547], [4.599, 7.97, 2.906], [3.292, 12.636, 9.695], [3.692, 1.739, 11.856], [2.185, 2.758, 7.434], [4.888, 4.382, 8.192], [0.928, 12.35, 13.318], [12.233, 2.626, 7.572], [8.562, 0.714, 4.127], [2.632, 5.416, 5.074], [0.251, 3.27, 13.865], [12.002, 9.747, 3.239], [8.972, 9.743, 12.547], [11.897, 8.939, 10.086], [0.446, 2.766, 3.858], [12.423, 0.062, 4.477]]}}, "run_times": ["melt and quench on a learned NEP in LAMMPS, and an anneal on PET-MAD-S 1.6, 6 runs (100 atoms): 1,177 to 1,246 s each on 4 vCPUs (AMD EPYC).", "r²SCAN+rVV10 relaxation in VASP, 6 runs (100 atoms): 423 to 2,032 s each on 16 vCPUs (AMD EPYC, Intel Xeon).", "r²SCAN response to a field in VASP, 4 runs (100 atoms): 1,697 to 2,156 s each on 16 vCPUs (AMD EPYC, Intel Xeon).", "r²SCAN+rVV10 force constants in VASP, 4 runs (100 atoms): 422 to 799 s each on 16 vCPUs (AMD EPYC, Intel Xeon).", "r²SCAN+rVV10 elastic constants in VASP, 6 runs (100 atoms): 598 to 829 s each on 16 vCPUs (AMD EPYC, Intel Xeon).", "HSE06 levels in VASP, 4 runs (100 atoms): 183 to 218 s each on 16 vCPUs (AMD EPYC, Intel Xeon).", "r²SCAN optical spectrum in VASP, 4 runs (100 atoms): 402 to 527 s each on 16 vCPUs (AMD EPYC, Intel Xeon)."]}